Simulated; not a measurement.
{"formula": "Pt2FeAl", "space_group": "Pmmn", "property": "relaxed structure and formation energy", "method": {"name": "r²SCAN", "program": "our DFT code", "known_error": "On magnetic metals in our tests, it missed measured formation enthalpies by 0.08 eV per atom and volumes by 2% on average. Its competing phases and elements may have used any of our builds. Put on one zero, their energies agreed within 0.13 meV per atom in nine of ten, but about one magnetic run in fifty ended in another state."}, "notes": ["A learned potential took the relaxation's first steps, and DFT finished it. No distortion of lower symmetry was looked for, except any that an order of spins or orbitals brings, so the crystal may be unstable against one.", "The values with spin–orbit coupling rest on a further run, with no atom moved and the spins started along c. All the others leave it out. In our tests on six compounds, our DFT code and VASP differed by 0.01 eV per atom on average in the coupling's effect on the formation energy.", "The hull is built from a list of measured and predicted phases of these elements, in the same method. Most of those were relaxed by a learned potential and then loosely by DFT, which in a few left the potential's cell as it was.", "In our tests the cohesive energies of 22 transition metals missed by 0.4 eV per atom on average, and a compound carries its elements' errors in proportion.", "The states at the Fermi level are averaged over about 0.1 eV.", "The formation energy is relative to fcc Pt, ferromagnetic bcc Fe and fcc Al.", "r²SCAN puts the magnetic metals Cr, Fe and Co too low in energy beside many of their compounds, so one that has been made can seem unstable, most of all where that element is among its competing phases. In our tests, the formation energies of CoSb, Co₂P, Zr₂Co, HfCo₂, FeGe, FeSi and Cr₃Si lay about 0.1 to 0.2 eV per atom above measured ones, but those of Pt's alloys with Cr or Fe (CrPt₃, FePt, FePt₃ and Fe₃Pt) lay about as far below.", "r²SCAN can give a metal moments that are too large, or that the real one lacks, and can choose the wrong order."], "structure": {"origin_choice": 2, "cell": {"a": 4.503, "b": 5.54, "c": 4.564}, "sites": [["Pt", "4e", 0.25, 0.4999, 0.2179], ["Fe", "2a", 0.25, 0.25, 0.7186], ["Al", "2b", 0.25, 0.75, 0.7178]], "relaxed_in": "r²SCAN", "before_relaxation": {"source": "a calculated one from the Alexandria database", "space_group": "Pmmn", "origin_choice": 2, "cell": {"a": 4.504, "b": 5.532, "c": 4.63}, "sites": [["Pt", "4e", 0.25, 0.5006, 0.2038], ["Fe", "2a", 0.25, 0.25, 0.7002], ["Al", "2b", 0.25, 0.75, 0.7024]]}}, "values": {"formation_energy_eV_per_atom": -0.685, "energy_above_hull_meV_per_atom": 41, "cohesive_energy_eV_per_atom": 5.59, "band_gap_eV": 0.0, "states_at_fermi_level_per_eV_per_atom": 0.4, "unenhanced_sommerfeld_coefficient_mJ_per_K2_per_mol_of_atoms": 0.93, "density_g_per_cm3": 13.8, "volume_Å3_per_atom": 14.23, "magnetic_order": "antiferromagnetic", "kind_of_order_is_decided_in_this_method": true, "net_moment_μB_per_formula_unit": 0.0, "formation_energy_with_spin_orbit_eV_per_atom": -0.661, "band_gap_with_spin_orbit_eV": 0.0, "states_at_fermi_level_with_spin_orbit_per_eV_per_atom": 0.4, "dimensions_of_bonding": 3, "is_polar": false, "nearest_neighbours_Å": {"Pt–Al": 2.66, "Pt–Fe": 2.66}, "neighbours": {"Pt": "4 Al (2 at 2.66 and 2 at 2.67 Å), 4 Fe (2 at 2.66 and 2 at 2.67 Å) and 4 Pt (2 at 2.77 and 2 at 3.00 Å)", "Fe": "8 Pt (4 at 2.66 and 4 at 2.67 Å) and 4 Al (2 at 2.77 and 2 at 3.01 Å)", "Al": "8 Pt (4 at 2.66 and 4 at 2.67 Å) and 4 Fe (2 at 2.77 and 2 at 3.01 Å)"}, "lowest_mixture_of_other_formulas": [{"formula": "PtAl", "space_group": "P2_13", "share_of_atoms": 0.5, "formation_energy_eV_per_atom": -1.11, "structure_is_from": "the Materials Project"}, {"formula": "FePt", "space_group": "P4/mmm", "share_of_atoms": 0.5, "formation_energy_eV_per_atom": -0.341, "structure_is_from": "the Materials Project"}], "energy_above_that_mixture_meV_per_atom": 41}, "notes_on_the_results": {"notes": ["Another structure of this formula, one built by analogy with a form of Pt₂MnAl, in space group Fm-3m, lies 57 meV per atom above the crystal."]}, "run_times": {"relaxation_and_ground_state": ["The learned potential PET-OMat, first guess at the structure, which DFT may not use (8 atoms): 8 s on 4 vCPUs (AMD EPYC).", "Our DFT code, r²SCAN single point, 6 runs (8 atoms): from 12 s (300 k-points, light settings) to 26 s (300 k-points, spin-polarised, light settings) on 4 vCPUs (Intel Xeon), summing to 1.7 min.", "Our DFT code, r²SCAN single point, 10 runs (spin-polarised): from 8 s to 47 s (both of those: 16 atoms, 144 k-points, light settings) on 16 vCPUs (Intel Xeon), summing to 3.5 min.", "Our DFT code, r²SCAN relaxation, 3 runs (spin-polarised): from 17 s (8 atoms, 336 k-points, 5 steps) to 50 s (16 atoms, 180 k-points, 9 steps) on 16 vCPUs (Intel Xeon), summing to 92 s.", "Our DFT code, r²SCAN single point with band energies (8 atoms, 784 k-points, bands at 330 k-points, spin-polarised): 40 s on 16 vCPUs (Intel Xeon).", "Our DFT code, r²SCAN single point with density of states (8 atoms, 192 k-points, 1,536-point k-mesh for the density of states, spin-polarised): 15 s on 16 vCPUs (Intel Xeon).", "Our DFT code, r²SCAN+SOC single point with density of states (8 atoms, 192 k-points, 1,536-point k-mesh for the density of states): 61 s on 16 vCPUs (Intel Xeon).", "Together these used 2.0 vCPU-hours."]}}